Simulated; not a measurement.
{"formula": "Dy2Ni2Al", "space_group": "Immm", "property": "surface energy and work function", "of": {"face": "(1 0 1)", "terminations": ["Al, with Dy at 0.75 Å beneath it as cut", "Dy, with 2 Ni at 1.11 Å beneath it as cut"]}, "method": {"name": "r²SCAN on a slab", "program": "our DFT code", "known_error": "In our r²SCAN tests, work functions were 0.2 eV too low on average and up to 0.7 (37 faces of 16 crystals), and five elements' mean surface energies within 21% of measurement; compounds' are untested."}, "notes": ["The slab has no spin, so any moment that Ni would take up at the face is left out.", "The surface stress is rough: in our test on one face of a metal, it went from 0.8 to 1.9 N/m with the mesh and the thickness.", "The cut breaks 16.2 Dy–Al (3.15 to 3.22 Å), 16.2 Dy–Ni (2.95 Å), 12.1 Dy–Dy (3.34 to 3.48 Å) and 8.1 Ni–Al (2.52 Å) bonds per nm², for the two new faces together.", "The slab's two sides differ, so its energy and stress are their means, and any pair of numbers is in the order of the terminations.", "The slab is bare and stoichiometric. A learned potential (PET-OMat) chose its cut and starting positions, from which r²SCAN relaxed it, with its middle held. A reconstruction may have been missed, and no other thickness was tried.", "The remaining notes are on the crystal's structure and ground state.", "Dy is calculated as trivalent, with its 4f electrons held in the core, so their moment and levels are left out. Its PAW file is pslibrary's, regenerated with an added f projector that was set by agreement with VASP."], "caution": "The crystal's structure or ground state is in some doubt; see the notes after the results.", "values": {"mean_surface_energy_J_per_m2": 1.65, "work_function_eV": [3.78, 2.62], "mean_tensile_surface_stress_averaged_over_directions_N_per_m": 1.3, "outer_atoms_move_out_from_slab_middle_A": [{"Al": -0.23}, {"Dy": -0.16}]}, "structure": {"cell": {"a": 4.159, "b": 5.353, "c": 8.261}, "sites": [["Dy", "4i", 0, 0, 0.2978], ["Ni", "4g", 0, 0.2658, 0], ["Al", "2b", 0, 0.5, 0.5]], "relaxed_in": "r²SCAN", "starting_structure": "a calculated one from the Materials Project", "slab": {"atoms": 20, "thickness_A": 14.9, "surface_cell": {"a": 5.35, "b": 5.34, "gamma": 120.1}}}, "ground_state": {"method": "r²SCAN", "program": "our DFT code", "energy_above_hull_meV_per_atom": 0, "magnetic_order_without_4f_moments": "none"}, "notes_on_the_results": {"notes": ["Another cut of this face gives 1.62 J/m².", "Another cut of this face gives 1.6 J/m².", "The remaining notes are on the crystal's structure and ground state.", "Learned potentials relaxed some other structures of this formula and put them higher, and DFT didn't calculate them, so one may still be lower."]}, "run_times": {"this_property": ["The learned potential PET-OMat, first guess at the structure, which DFT may not use (5 atoms): 7 s on 4 vCPUs (Intel Xeon).", "The learned potential PET-OMat, screening and relaxations of candidate slabs, 3 runs (at most 112 atoms): from 26 s (1 face) to 1.9 min (12 faces) on 16 vCPUs, summing to 2.8 min.", "Our DFT code, r²SCAN relaxation in a fixed cell, 5 runs (cell with vacuum): from 20 s (20 atoms, 81 k-points, 4 steps) to 67 s (40 atoms, 28 k-points, 5 steps) on 16 vCPUs (AMD EPYC), summing to 2.8 min.", "Our DFT code, r²SCAN single point, 6 runs: from 21 s (10 atoms, 1,188 k-points) to 49 s (40 atoms, 66 k-points, cell with vacuum) on 16 vCPUs (AMD EPYC), summing to 3.2 min.", "Our DFT code, r²SCAN single point, 3 runs (5 atoms): from 45 s (2,178 k-points) to 91 s (2,535 k-points) on 4 vCPUs (Intel Xeon), summing to 3.7 min.", "Together these used 2.6 vCPU-hours.", "These runs were for 5 cuts of its faces together."]}}